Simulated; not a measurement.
{"formula": "ZnSnN2", "space_group": "I-42d", "property": "electric field gradients and quadrupole couplings", "method": {"name": "r²SCAN", "program": "dft", "known_error": "In our tests on 74 crystals, 83 quadrupole couplings of various elements lay typically 10% from the measured ones, and within 25% four times in five, though small ones can be far off."}, "notes": ["The gradients are for atoms at rest. Vzz is the tensor's principal value of largest size. A coupling is the size of eQVzz/h, for the isotope's tabulated quadrupole moment Q (Stone, IAEA, INDC(NDS)-0833, 2021).", "Spin–orbit coupling is left out, which can move the gradients at and beside Sn. In our tests it moved some heavy elements' by next to nothing, and Bi's in Bi₂Se₃ by over half."], "caution": "The crystal's structure or ground state is in some doubt; see the notes after the results.", "structure": {"cell": {"a": 4.746, "c": 9.574}, "sites": [["Zn", "4a", 0, 0, 0], ["Sn", "4b", 0, 0, 0.5], ["N", "8d", 0.2469, 0.25, 0.125]], "relaxed_in": "r²SCAN", "starting_structure": "a calculated one from the Open Quantum Materials Database"}, "values": {"sites": {"Zn": {"Vzz_1e21_V_per_m2": 0.163, "asymmetry": 0.0, "isotope": "67Zn", "quadrupole_coupling_size_MHz": 0.48, "highest_NQR_line_MHz": 0.144}, "Sn": {"Vzz_1e21_V_per_m2": -1.87, "asymmetry": 0.0}, "N": {"Vzz_1e21_V_per_m2": -2.88, "asymmetry": 0.76, "Vzz_axis": "at 35° to its shortest bond (to Zn)", "isotope": "14N", "quadrupole_coupling_size_MHz": 1.42, "highest_NQR_line_MHz": 1.34}}}, "ground_state": {"method": "r²SCAN", "program": "dft", "energy_above_hull_meV_per_atom": 8, "magnetic_order": "none"}, "notes_on_the_results": {"notes": ["By Löwdin's projections, N's p orbital along the axis of Vzz holds 1.65 electrons, and the two across it 1.45 each on average. These counts move charge from anions to cations, so they compare only between sites with like neighbours, and to about 0.03 electron. They can explain a change of tens of percent in a gradient, but no smaller one.", "The remaining notes are on the crystal's structure and ground state.", "The crystal lies 8 meV per atom above another structure of this formula, one from the Materials Project in space group Pna2_1.", "In r²SCAN, a gap as narrow as this crystal's is often half the real one, or less."]}, "run_times": {"this_property": ["r²SCAN single point with electric field gradients (8 atoms, 400 k-points): 10 s on 4 vCPUs (AMD EPYC).", "r²SCAN single point (8 atoms, 400 k-points): 5 s on 4 vCPUs (AMD EPYC).", "Together these used 60 vCPU-seconds."]}}